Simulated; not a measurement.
{"formula": "C10H10Cl2Cr2N2O6", "space_group": "P2_1/c", "property": "effective masses", "method": {"name": "r²SCAN+rVV10 without spin–orbit coupling or phonons, as the bare bands' conductivity masses, averaged over each edge's carriers at 300 K", "program": "The DFT code and BoltzTraP2 26.3.1"}, "notes": ["A carrier's mass is the harmonic mean over directions.", "The distance to the next band is the least at one k-point, among the states within 0.1 eV of the edge.", "Values are capped at 50 mₑ. A heavier mass is only rough, and the interpolation's noise can make it far too light.", "Coordinates of k are in the reciprocal axes of the conventional cell.", "The remaining notes are on the crystal's structure and ground state.", "In a crystal of molecules, the gap in r²SCAN+rVV10 was typically 35 to 45% narrower than by G₀W₀ in our tests."], "values": {"electron_mass_mₑ": 5.2, "electron_masses_by_direction_mₑ": {"at 3° from a": 2.3, "along b": 13, "at 3° from the normal to the ab plane": 17}, "electron_density_of_states_mass_mₑ": 4.7, "effective_density_of_conduction_states_at_300_K_per_cm3": 2.6e+20, "conduction_bottom_at": "zone-boundary point k = (0.5, 0, 0)", "distance_to_the_next_conduction_band_eV": 0.0, "hole_mass_mₑ": 14, "hole_masses_by_direction_mₑ": {"at 5° from a": 7.2, "at 5° from the normal to the ab plane": 13, "along b": "over 50"}, "hole_density_of_states_mass_mₑ": 13, "effective_density_of_valence_states_at_300_K_per_cm3": 1.2e+21, "valence_top_at": "zone-boundary point k = (0.5, 0.5, −0.5)", "distance_to_the_next_valence_band_eV": 0.0}, "structure": {"cell": {"a": 5.444, "b": 11.476, "c": 12.189, "beta": 109.87}, "sites": [["N", "4e", 0.0548, 0.2027, 0.4543], ["H", "4e", 0.0653, 0.1155, 0.4376], ["H", "4e", 0.1551, 0.6683, 0.9374], ["H", "4e", 0.2045, 0.6221, 0.398], ["H", "4e", 0.2448, 0.0454, 0.8776], ["H", "4e", 0.2675, 0.2579, 0.8481], ["Cr", "4e", 0.4604, 0.5169, 0.8067], ["C", "4e", 0.0135, 0.0632, 0.9916], ["C", "4e", 0.0741, 0.737, 0.9752], ["C", "4e", 0.0984, 0.6461, 0.4553], ["C", "4e", 0.1519, 0.1037, 0.9212], ["C", "4e", 0.1688, 0.2214, 0.9036], ["O", "4e", 0.1887, 0.0289, 0.3145], ["O", "4e", 0.2997, 0.5139, 0.0782], ["O", "4e", 0.5056, 0.033, 0.1928], ["Cl", "4e", 0.4454, 0.7059, 0.7906]], "relaxed_in": "r²SCAN+rVV10", "starting_structure": "a measured one from the Crystallography Open Database"}, "ground_state": {"method": "r²SCAN+rVV10", "program": "dft", "energy_above_hull_meV_per_atom": 341, "magnetic_order": "none"}, "notes_on_the_results": {"notes": ["Holes, whose edge lies at the zone-boundary point k = (0.5, 0.5, −0.5): 7.22 mₑ at 5° from a, 12.7 at 5° from the normal to the ab plane and 260 along b, with a harmonic mean of 13.6. Their density-of-states mass, with all bands and valleys, is 12.8 mₑ. Two bands meet at the edge, to within 5 meV.", "The remaining notes are on the crystal's structure and ground state.", "Its volume ends 8% smaller than in the measured structure from which it began. The calculation leaves out thermal and zero-point expansion."], "on_the_method": {"known_error": "We have no test on crystals of molecules or on bands as narrow as its electrons' and holes', whose masses depend strongly on the functional, and whose real carriers often hop as small polarons."}}, "run_times": {"this_property": ["r²SCAN+rVV10 single point with band energies, 6 runs (64 atoms, 12 k-points): from 11 s (bands at 12 k-points) to 4.7 min (bands at 320 k-points) on 16 vCPUs, summing to 12 min.", "BoltzTraP2, band interpolation and Boltzmann transport (64 atoms, 17 bands, 123 irreducible k-points): 6 s on 4 vCPUs (AMD EPYC).", "Together these used 3.2 vCPU-hours."]}}